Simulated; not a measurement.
{"formula": "AcGaS3", "space_group": "C2/m", "property": "refractive index and optical absorption", "method": {"name": "r²SCAN+rVV10 by independent particles, moved to HSE06's gap, without excitons, local fields, phonons or spin–orbit coupling", "program": "dft", "known_error": "In our tests on 54 crystals with direct gaps over 1.2 eV, it missed the refractive index measured below the gap by 3% on average, while Abbe numbers were about a quarter too high, and absorption near the edge was often only half the measured."}, "notes": ["The onsets share the error of HSE06's gap. In our tests on 150 semiconductors to which it gave 1 to 4 eV, HSE06 missed the measured gap by 0.3 eV on average, and was up to about 1 eV too narrow in ionic ones.", "The remaining notes are on the crystal's structure and ground state.", "The gap in r²SCAN+rVV10 is typically 20 to 30% too narrow, by our tests."], "caution": "Some of these results are doubtful; see the notes after them.", "structure": {"cell": {"a": 12.078, "b": 9.001, "c": 4.492, "beta": 90.76}, "sites": [["Ga", "4g", 0, 0.1782, 0], ["Ac", "4i", 0.2767, 0, 0.2516], ["S", "4i", 0.1018, 0, 0.7535], ["S", "8j", 0.1338, 0.2999, 0.2464]], "relaxed_in": "r²SCAN+rVV10", "starting_structure": "a calculated one from the Alexandria database"}, "values": {"refractive_index_at_long_wavelengths": 2.4, "electronic_permittivity": 5.76, "refractive_index_at_589_nm": 2.51, "refractive_index_at_589_nm_by_polarisation": {"at 35° from c": 2.45, "along b": 2.53, "at 36° from a": 2.56}, "birefringence_at_long_wavelengths": 0.093, "birefringence_at_589_nm": 0.107, "abbe_number": 17, "onset_of_direct_absorption_at_1_per_μm_eV": 3.58, "onset_above_band_gap_eV": 0.82, "onset_of_direct_absorption_at_10_per_μm_eV": 4.18, "direct_absorption_at_589_nm_per_μm": 0, "efficiency_of_an_ideal_solar_cell_0.5_μm_thick_by_direct_absorption_percent": 1.3}, "ground_state": {"method": "r²SCAN+rVV10", "program": "dft", "energy_above_hull_meV_per_atom": 2, "magnetic_order": "none"}, "notes_on_the_results": {"notes": ["Every transition is moved up by 0.52 eV, which makes the least direct gap 2.82 eV, as in HSE06. The band gap in HSE06 is 2.76 eV, and without phonons nothing is absorbed between the two.", "The transition across r²SCAN+rVV10's least direct gap, at Γ, is forbidden or nearly so: its Kane energy 2|p|²/m is under 0.01 eV. The first transition at that point whose mean Kane energy is 1 eV or more lies 1.01 eV higher.", "Direct absorption that is under 1 per μm, but can still matter in a thick piece, begins at the least direct gap of 2.82 eV.", "Some polarisation reaches 1 per μm at 3.53 eV, and at 3.72 eV all of them do, a spread of 0.19 eV. The first polarisation lies at 5° from a and the last at 13° from c, 83° apart.", "Up to 10 eV, the mean ε₂, smoothed by 0.1 eV, has a peak of 11 at 6.6 eV.", "Sunlight (AM1.5G) offers 3.4 mA/cm² above the band gap of 2.76 eV, of which a film 500 nm thick on a mirror, with no reflection at its front, absorbs 0.6 by direct transitions. With only the radiative loss of a perfect absorber with that gap, a film's efficiency would be 1.3%.", "Spin–orbit coupling, which is left out, narrows the least direct gap by 0.09 eV, and may move the onsets by as much. The Abbe number would be lower, with the edge so near to blue light."]}, "run_times": {"this_property": ["HSE06 single point with band energies (10 atoms, 45 k-points, bands at 4 k-points): 30 s on 16 vCPUs (Intel Xeon).", "r²SCAN+rVV10 single point with independent-particle optics, 2 runs (10 atoms, 72 k-points): 71 s (1 k-point for the optics, 42 empty bands) and 12 min (70 empty bands, k·p interpolation between the k-points) on 4 vCPUs (Intel Xeon).", "Together these used 61 vCPU-minutes."]}}